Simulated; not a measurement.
{"formula": "Tl2Ni(H2P2O7)2·2H2O", "space_group": "P-1", "property": "band gap", "method": {"name": "HSE06, without phonons or spin–orbit coupling, but for the values that name the coupling", "program": "dft", "known_error": "In our tests on 44 magnetic insulators of 3d metals, HSE06 missed the measured gap, mostly an edge of absorption, by 0.7 eV on average, and was usually too wide."}, "notes": ["The least direct gap is taken within one spin.", "Excitations within a partly filled d shell can absorb light far below this gap.", "That is with the moments along c, and is only an estimate, since a magnet's band edges may be other states in the two methods.", "Coordinates of k are in the reciprocal axes of the conventional cell.", "The remaining notes are on the crystal's structure and ground state.", "r²SCAN+U+rVV10 can choose the wrong magnetic order, or give one to a crystal that really has none."], "caution": "The crystal's structure or ground state is in some doubt; see the notes after the results.", "values": {"band_gap_eV": 5.8, "gap_type": "indirect", "valence_top_at": "zone-boundary point k = (0.5, 0.5, 0)", "conduction_bottom_at": "zone-boundary point k = (0, 0.5, 0.5)", "least_direct_gap_eV": 5.93, "least_direct_gap_at": "zone-boundary point k = (0, 0.5, 0.5)", "band_gap_with_spin_orbit_eV": 5.64, "sizes_of_the_largest_moments_within_atomic_spheres_μB": {"Ni": 1.75}}, "structure": {"cell": {"a": 6.87, "b": 7.221, "c": 7.588, "alpha": 80.85, "beta": 70.3, "gamma": 85.49}, "sites": [["Tl", "2i", 0.4102, 0.7844, 0.1981], ["Ni", "1a", 0, 0, 0], ["H", "2i", 0.1117, 0.3312, 0.803], ["H", "2i", 0.1097, 0.1931, 0.6603], ["H", "2i", 0.2406, 0.4681, 0.0513], ["H", "2i", 0.4118, 0.2279, 0.4342], ["P", "2i", 0.1488, 0.2286, 0.2713], ["P", "2i", 0.2689, 0.7027, 0.7372], ["O", "2i", 0.0406, 0.2244, 0.7886], ["O", "2i", 0.0946, 0.7324, 0.6346], ["O", "2i", 0.1842, 0.1104, 0.1162], ["O", "2i", 0.2368, 0.51, 0.8527], ["O", "2i", 0.2238, 0.1455, 0.432], ["O", "2i", 0.2496, 0.4238, 0.184], ["O", "2i", 0.2627, 0.8629, 0.8436], ["O", "2i", 0.4651, 0.7058, 0.558]], "relaxed_in": "r²SCAN+U+rVV10 (U = 2.4 eV on Ni)", "starting_structure": "a calculated one from the Materials Project"}, "ground_state": {"method": "r²SCAN+U+rVV10", "program": "dft", "energy_above_hull_meV_per_atom": 0, "band_gap_eV": 4.84, "band_gap_with_spin_orbit_eV": 4.68, "magnetic_order": "ferromagnetic", "kind_of_order_is_decided_in_this_method": false}, "notes_on_the_results": {"notes": ["Both edges belong to the minority spin.", "The gap with spin–orbit coupling is HSE06's, less the 0.16 eV that the coupling takes from the gap in r²SCAN+U+rVV10 on this structure.", "The remaining notes are on the crystal's structure and ground state.", "The crystal's strongest bonds, judged by their lengths, formed layers before its relaxation, and now form a three-dimensional network.", "The magnetic order is undecided, since the lowest states are too close to rank with confidence.", "The gap depends on the order: in r²SCAN+U+rVV10 and on the same k-points, another state, with opposed spins and no net moment, has a gap that is 0.06 eV wider."]}, "run_times": {"this_property": ["HSE06 single point with band energies (31 atoms, 18 k-points, bands at 7 k-points, spin-polarised): 58 s on 16 vCPUs (AMD EPYC)."]}}